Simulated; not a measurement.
{"molecule": "CH2Cl", "what": "The cross section and rate for the ionisation of chloromethyl radical by electrons, with its polarisability, in the gas", "formula": "CH2Cl", "about": "Each species is calculated as one molecule in vacuum, in its lowest form found. Molecules are chosen to fill series, and some have never been made.", "series": ["The ions of the methyl radicals CH2X, in the gas", "The ions of MH2Cl, in the gas", "The ions of CClX2, in the gas", "The ions of CH2X, in the gas", "The ions of CHₙCl, in the gas", "The ions of CH₃₋ₙClₙ, in the gas", "The ions of CH2Clₙ, in the gas"], "method": {"structure": "The lowest form found of the neutral, a doublet, from starts that the learned potential OrbMol-v2 proposed. It was relaxed in ωB97X-D3(BJ), in PySCF.", "cross_section": "The binary-encounter-Bethe (BEB) model of Kim and Rudd (Phys. Rev. A 50, 3954), a formula with no fitted constant, on the binding and kinetic energies of Hartree–Fock orbitals from PySCF 2.15.1. Those are in def2-TZVP. The level with the largest share (95%) of the orbital that ωB97X-D3(BJ)'s ion lacks is moved to ωB97M-V's vertical ionisation energy, as is any that lies above that, and the others keep Hartree–Fock's energies, which are often too deep. The rates depend strongly on those levels, so they're rougher than the peak. It's the total over all the ions that a collision gives, but leaves out excitation followed by autoionisation. Orbitals of like energies are listed together. Atoms beyond Ne have that basis uncontracted, and SBKJC core potentials, after Huo and Kim (Chem. Phys. Lett. 319, 576). Ionisation from those cores is left out.", "on_G₀W₀'s_levels": "The same sum, on ωB97X-D3(BJ)'s orbitals in that basis, with their binding energies from PySCF's G₀W₀ (density-fitted, by analytic continuation), and with no level moved. Each estimates a band of the photoelectron spectrum, without spin–orbit coupling, though beyond about 20 eV a real band often breaks up into satellites. Levels that DFT puts deeper than 40 eV only keep DFT's energies, and are marked so. A level's make-up is Löwdin's, in the free atoms' orbitals. Each spin has levels of its own, which only roughly stand for the ion's multiplets.", "dipole_and_polarisability": "ωB97M-V without its VV10 term, in PySCF, with all electrons in x2c-TZVPPall and diffuse functions. The polarisability is the electronic part alone, from the dipole in small static fields."}, "checks_against_measurements": ["On 13 measured peak cross sections of main-group molecules (etchants, CO2 and halides of Si, Ga, Ge and Sn), BEB on Hartree–Fock's levels is off by a mean of 1.54 Å² (20.6%), and it misses the limits that were set beforehand (20% in values, 50% in their differences, and 85% of those with the right sign). Its mean signed error is -9.8%, and its largest is 3.71 Å². Its differences between related molecules are 38% off, and 10 of the 11 that are clearly not zero have the right sign. On those 13, BEB on G₀W₀'s levels is off by 22.7%, and misses the limits too. On 7 more (alcohols, oxides of nitrogen and C2H2), which are too few to judge, the two are off by 12.5% and 20.6%, or 16.1% and 19.5% with a rough value for SiMe4.", "The rates, and the cross sections away from the peak, aren't checked.", "On 240 measured photoelectron bands up to 20 eV, of 50 small closed-shell molecules with no metal (matched in order), G₀W₀ is off by a mean of 0.24 eV (1.6%) and at most 1.0 eV, which passes the limit of 3% that was set beforehand. On 58 measured first bands of closed shells, many with heavy atoms, G₀W₀ is off by a mean of 0.15 eV (1.3%) and at most 0.5 eV, which passes the limit of 3% that was set beforehand. Radicals' aren't checked.", "On 16 measured polarisabilities (of hydrides, halides, three metallocenes and OsO4), ωB97M-V is off by a mean of 0.31 Å³ (3.6%), which passes the limit of 6% that was set beforehand, as do its trends. It had no case like this one, so this counts as unchecked."], "vertical_ionisation_energy_eV": {"ωB97M-V": 8.79, "PBE0-D3(BJ)": 8.98, "r²SCAN-D4": 9.04, "B2GP-PLYP-D3(BJ)": 8.82, "CCSD(T)": 8.8}, "Hartree–Fock_orbitals_[binding_eV,kinetic_eV,electrons]": [[9.8, 32.7, 1, "moved to the ionisation energy"], [12.2, 25.5, 2], [12.9, 22.4, 1], [14.8, 24.7, 1], [15.7, 27.6, 1], [16.0, 28.4, 1], [17.3, 25.2, 1], [17.6, 26.2, 1], [22.6, 31.2, 1], [24.6, 32.1, 1], [31.0, 18.2, 1], [31.6, 20.6, 1], [307.0, 436.0, 2]], "BEB_cross_section_Å²": {"10 eV": 0.109, "12 eV": 0.289, "15 eV": 0.869, "20 eV": 2.15, "30 eV": 4.04, "50 eV": 5.59, "70 eV": 5.88, "100 eV": 5.67, "200 eV": 4.42, "500 eV": 2.55, "1000 eV": 1.53}, "its_peak": {"eV": 72, "Å²": 5.88}, "BEB_rate_coefficient_for_Maxwellian_electrons_m³_per_s": {"kT = 2 eV": {"value": 1.8e-16, "with_the_methods'_highest_and_lowest_ionisation_energies": [1.6e-16, 1.8e-16]}, "kT = 3 eV": {"value": 1.3e-15, "with_the_methods'_highest_and_lowest_ionisation_energies": [1.2e-15, 1.3e-15]}, "kT = 5 eV": {"value": 8e-15, "with_the_methods'_highest_and_lowest_ionisation_energies": [7.7e-15, 8e-15]}, "kT = 10 eV": {"value": 4.1e-14, "with_the_methods'_highest_and_lowest_ionisation_energies": [4e-14, 4.1e-14]}}, "on_G₀W₀'s_levels": {"G₀W₀_levels_[binding_eV,kinetic_eV,electrons,make-up]": [[8.9, 33.4, 1, "68% C 2p, 31% Cl 3p"], [11.9, 25.9, 2, "86% Cl 3p"], [12.7, 22.7, 1, "85% Cl 3p"], [13.7, 24.0, 1, "69% Cl 3p, 30% C 2p"], [15.4, 28.4, 2, "52% Cl 3p, 28% C 2p"], [16.5, 25.9, 2, "56% C 2p, 29% H 1s"], [21.0, 32.3, 1, "36% C 2s, 28% H 1s"], [22.0, 33.0, 1, "37% C 2s, 25% H 1s"], [27.1, 19.5, 2, "64% Cl 3s"], [281.0, 435.6, 2, "100% C 1s", "DFT's"]], "BEB_cross_section_Å²": {"10 eV": 0.0906, "12 eV": 0.269, "15 eV": 0.93, "20 eV": 2.34, "30 eV": 4.38, "50 eV": 6.01, "70 eV": 6.29, "100 eV": 6.04, "200 eV": 4.68, "500 eV": 2.69, "1000 eV": 1.62}, "its_peak": {"eV": 70, "Å²": 6.29}, "BEB_rate_coefficient_for_Maxwellian_electrons_m³_per_s": {"kT = 2 eV": 1.7e-16, "kT = 3 eV": 1.3e-15, "kT = 5 eV": 8.5e-15, "kT = 10 eV": 4.4e-14}, "agreement": "Its first level, at 8.93 eV, is 2% above ωB97M-V's vertical ionisation energy. Its peak is 7% above that on Hartree–Fock's levels, and its rate at kT = 3 eV is 4% above theirs."}, "in_ωB97M-V": {"dipole_moment_D": 1.03, "mean_polarisability_Å³": 4.31}, "atoms_in_ωB97X-D3(BJ)_Å": "C 0.000 0.000 0.000; H -0.239 -0.979 -0.385; H -0.405 0.919 -0.394; Cl 1.070 0.099 1.303", "run_times": ["ωB97X-D3(BJ) relaxations of a neutral species, with its vibrations, and its single points in four functionals and with spin–orbit coupling, and its ions at that structure, its Hartree–Fock orbitals and its dipole in small fields, in PySCF (4 atoms): 75 s on 4 vCPUs (AMD EPYC).", "ωB97X-D3(BJ) single points of a neutral and its cation, with the neutral's Hartree–Fock orbitals and G0W0 levels, in PySCF (4 atoms): 17 s on 4 vCPUs (AMD EPYC)."]}